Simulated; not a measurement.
{"formula": "Zr4AlGe", "space_group": "P4/mcc", "property": "electric field gradients and quadrupole couplings", "method": {"name": "r²SCAN", "program": "dft", "known_error": "In our tests on 74 crystals, 83 quadrupole couplings of various elements lay typically 10% from the measured ones, and within 25% four times in five, though small ones can be far off."}, "notes": ["The gradients are for atoms at rest. Vzz is the tensor's principal value of largest size. A coupling is the size of eQVzz/h, for the isotope's tabulated quadrupole moment Q (Stone, IAEA, INDC(NDS)-0833, 2021)."], "caution": "Some of these results are doubtful; see the notes after them.", "structure": {"cell": {"a": 6.727, "c": 5.439}, "sites": [["Zr", "8m", 0.1565, 0.3492, 0], ["Al", "2a", 0, 0, 0.25], ["Ge", "2c", 0.5, 0.5, 0.25]], "relaxed_in": "r²SCAN", "starting_structure": "a calculated one from the Alexandria database"}, "values": {"sites": {"Zr": {"Vzz_1e21_V_per_m2": 6.84, "asymmetry": 0.24, "isotope": "91Zr", "quadrupole_coupling_size_MHz": 29.1, "highest_NQR_line_MHz": 8.63}, "Al": {"Vzz_1e21_V_per_m2": 1.34, "asymmetry": 0.0, "Vzz_axis": "along c (towards a neighbouring Al)", "isotope": "27Al", "quadrupole_coupling_size_MHz": 4.75, "highest_NQR_line_MHz": 1.42}, "Ge": {"Vzz_1e21_V_per_m2": 13.6, "asymmetry": 0.0, "isotope": "73Ge", "quadrupole_coupling_size_MHz": 64.5, "highest_NQR_line_MHz": 10.7}}}, "ground_state": {"method": "r²SCAN", "program": "dft", "energy_above_hull_meV_per_atom": 21, "magnetic_order": "none"}, "notes_on_the_results": {"notes": ["By Löwdin's projections, Al's p orbital along the axis of Vzz holds 0.75 electrons, and the two across it 0.94 each on average. These counts move charge from anions to cations, so they compare only between sites with like neighbours, and to about 0.03 electron. In our tests an imbalance of under 0.2 electron followed the gradient poorly.", "At Zr and Ge, a coarser mesh of k-points may change the gradient by up to a quarter, or by 0.04 × 10²¹ V/m² where it is small."]}, "run_times": {"this_property": ["r²SCAN single point with electric field gradients (12 atoms, 768 k-points): 11 s on 16 vCPUs (AMD EPYC).", "r²SCAN single point with electric field gradients (12 atoms, 360 k-points): 43 s on 4 vCPUs (Intel Xeon).", "r²SCAN single point (12 atoms, 360 k-points): 24 s on 4 vCPUs (AMD EPYC).", "Together these used 7.4 vCPU-minutes."]}}